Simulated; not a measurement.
{"formula": "Ba2CaCuMn2F14", "space_group": "C2/c", "property": "lattice thermal conductivity", "of": {"temperature_K": 600}, "method": {"name": "the phonons' Boltzmann equation with three-phonon, four-phonon and isotope scattering but none by spins, and wave-like tunnelling between branches, on forces from r²SCAN+U", "program": "The DFT code, phono3py 4.13 and FourPhonon 1.3, with our own scripts for the force constants", "known_error": "In our tests near 300 K, some in PBEsol, crystals that were too anharmonic for this method or had imaginary modes came out at 0.3 to 4 times the measured value."}, "notes": ["The crystal is taken as perfectly ordered, and any mixing of its elements on one kind of site, as in a solid solution, would usually lower the conductivity, and greatly if their masses differ widely.", "The forces are those of the ferrimagnetic state that was calculated, at 0 K. Heat that the spins carry is left out, and so is their scattering of phonons. That scattering would lower the lattice's part, above all where the spins are disordered. In our test at 300 K, MnF₂, MnO and MnTe, and NiO and Fe₂O₃ with a U, came out at 0.7 to 1.4 times their measured conductivities, but Cr₂O₃ at 3.4 times.", "Wavevectors q are in the reciprocal axes of the conventional cell.", "The remaining notes are on the crystal's structure and ground state.", "r²SCAN+U can choose the wrong magnetic order, or give one to a crystal that really has none."], "caution": "Some of these results are doubtful; see the notes after them.", "structure": {"cell": {"a": 13.675, "b": 5.396, "c": 14.865, "beta": 93.56}, "sites": [["Ba", "8f", 0.1883, 0.441, 0.1252], ["Ca", "4e", 0, 0.926, 0.25], ["Cu", "4a", 0, 0, 0], ["Mn", "8f", 0.122, 0.4813, 0.3776], ["F", "8f", 0.0047, 0.4263, 0.6566], ["F", "8f", 0.0532, 0.0694, 0.1179], ["F", "8f", 0.0825, 0.2857, 0.49], ["F", "8f", 0.1212, 0.2192, 0.2939], ["F", "8f", 0.1377, 0.2382, 0.9537], ["F", "8f", 0.1609, 0.2765, 0.7724], ["F", "8f", 0.2493, 0.0849, 0.5922]], "relaxed_in": "r²SCAN+U (U = 1.7 eV on Mn)", "starting_structure": "a calculated one from the Materials Project"}, "values": {"conductivity_W_per_m_K": null}, "ground_state": {"method": "r²SCAN+U", "program": "dft", "energy_above_hull_meV_per_atom": 0, "magnetic_order": "ferrimagnetic", "kind_of_order_is_decided_in_this_method": false}, "notes_on_the_results": {"notes": ["The conductivity isn't settled, since at 600 K the calculated widths of its phonons are on average 10.1% of their frequencies, and we trust this perturbation theory only up to 8%. The fitted force constants give no imaginary phonon.", "The solution itself came to 0.90 W/(m K), as a mean over directions. That and the figures below may be far off, and count as no values. In our tests, crystals that were too anharmonic mostly came out at 0.4 to 0.9 times their measured conductivities, but CuI at 4 times. The force constants were fitted to the forces in 70 randomly displaced supercells, with Born charges found by perturbation theory with PBEsol+U, on the crystal as relaxed in that, with a U of 7 eV on Cu and 3.9 eV on Mn.", "By direction, the solution came to 0.79 W/(m K) along a, 0.97 along b and 0.92 along c.", "The heat capacity is 2.91 MJ/(m³ K). In displacements as large as classical thermal motion's, the cubic forces are 28% of the harmonic ones. The strongest bonds set that figure, which says little of a loosely held atom. Over all the modes, most of which carry little heat, the phonons' widths are on average 10.1% of their frequencies. Four-phonon collisions make 19% of the scattering of those that carry the heat.", "Half of the heat is carried by phonons below 40 cm⁻¹, and nine tenths below 219, in a spectrum that reaches 655. Half is carried by free paths of over 6.6 nm, in modes that hold 0.39% of the heat capacity. Half is carried by phonons that are faster than 2.2 km/s, and half by those that live longer than 2.7 ps. These medians follow whichever modes still carry the heat, so more scattering can raise them.", "By frequency, in steps of 50 cm⁻¹ from zero, the shares of the heat are 65, 19, 4, 2, 2, 2 and 2%, with 5% above 350. By branch, counted from the lowest at each wavevector, the first 6 carry 27, 25, 12, 5, 8 and 1%, and the other 114 together 22%.", "These are the 8 modes with the largest shares of the heat on this mesh of 126 wavevectors, each with its number of equivalent wavevectors, its frequency, speed and lifetime, and their joint share: branch 1 at q = (1/3, 0, 0), ×2, 18 cm⁻¹, 2.3 km/s, 13 ps, 4.1%; branch 2 at q = (0, 0, 1/3), ×2, 18 cm⁻¹, 2.4 km/s, 11 ps, 3.7%; branch 1 at q = (0, 0, 1/3), ×2, 17 cm⁻¹, 2.2 km/s, 12 ps, 3.5%; branch 3 at q = (0, 1/7, 0), ×2, 40 cm⁻¹, 4.2 km/s, 2.7 ps, 3.4%; branch 3 at q = (1/3, 0, 0), ×2, 35 cm⁻¹, 3.9 km/s, 3.5 ps, 3.4%; branch 1 at q = (0, 1/7, 0), ×2, 22 cm⁻¹, 2.4 km/s, 7.9 ps, 3.1%; branch 5 at q = (0, 1/7, 1/3), ×4, 51 cm⁻¹, 3.6 km/s, 2.1 ps, 3.1%; branch 2 at q = (1/3, 1/7, 0), ×4, 28 cm⁻¹, 2.3 km/s, 5.1 ps, 3.1%. The modes nearest Γ also stand for the longer waves that the mesh misses, so their shares, and those of the lowest frequencies, depend on the mesh. The four-phonon rates are sampled at random, so the lifetime and share of a mode that is scattered mostly that way can be far off.", "It would be 11% higher without four-phonon scattering, the same with one isotope of each element, and the same by relaxation times, which treat every collision as resisting the flow. Tunnelling between modes gives 61% of it, or 0.55 W/(m K), which is left out of the shares of the heat above. Our own correction for the longest sound waves, which phono3py's mesh samples poorly, gives 8% of the conductivity. In grains of 100 nm, whose walls scatter every phonon, it is 0.86 W/(m K), or 96% as much. That includes 0.55 W/(m K) of tunnelling, which was calculated again with the walls' scattering added to the modes' widths. Of the heat in those grains, tunnelling aside, half is carried below 41 cm⁻¹ and nine tenths below 244, and the lowest three branches carry 61%. With tunnelling, the conductivity within such a grain is 0.76 W/(m K) along a, 0.94 along b and 0.89 along c. Tunnelling isn't calculated again for the mean values without four-phonon scattering and with one isotope of each element, but is held at 0.55 W/(m K).", "By the fitted force constants, the lowest optical mode at Γ is 46 cm⁻¹, moving the atoms mostly along a, with 40% of its kinetic energy on F, 33% on Ba, 17% on Cu and 10% on Mn; and the lowest mode of the waves that double the cell, at q = (0, 0, 1/2), is 24 cm⁻¹, moving the atoms mostly along a, with 36% of its kinetic energy on F, 35% on Ba and 14% on Mn. Under 40 cm⁻¹ the fit can be off by tens of cm⁻¹, and can hide a weak instability. A mode can be low because its atoms are heavy, so these shares needn't show which atom is held most loosely.", "At 600 K its phonons are strongly damped. Heat then also shifts their frequencies, which is left out, and can change the value by a third or more.", "A separate calculation of its harmonic spectrum, by frozen waves, found no imaginary mode at its own wavevectors.", "The remaining notes are on the crystal's structure and ground state.", "The magnetic order is undecided, since the lowest states are too close to rank with confidence.", "The crystal has moments on Cu, which has no U, and in our tests on such compounds the gap in r²SCAN+U was typically a third of HSE06's."]}, "run_times": {"this_property": ["Drawing of randomly displaced supercells: 5 s on 4 vCPUs (Intel Xeon).", "r²SCAN+U single point, 74 runs (spin-polarised): from 39 s (120 atoms, 4 k-points) to 7.3 min (120 atoms, 18 k-points) on 16 vCPUs, summing to 3.2 h.", "PBEsol+U single point, 2 runs (40 atoms, 24 k-points, spin-polarised): 59 s each on 4 vCPUs (Intel Xeon 6975P-C).", "PBEsol+U single point (40 atoms, 80 k-points, spin-polarised): 48 s on 16 vCPUs (AMD EPYC).", "PBEsol+U search for the lowest filling of the orbitals (40 atoms, 9 k-points, spin-polarised, light settings): 75 s on 4 vCPUs (Intel Xeon 6975P-C).", "PBEsol+U relaxation (40 atoms, 24 k-points, spin-polarised, 6 steps): 94 s on 4 vCPUs (Intel Xeon 6975P-C).", "PBEsol+U single point with band energies (40 atoms, 80 k-points, bands at 52 k-points, spin-polarised): 66 s on 16 vCPUs (AMD EPYC).", "PBEsol+U single point with band energies (40 atoms, 80 k-points, bands at 34 k-points, spin-polarised): 5 s on one H100 GPU.", "PBEsol+U DFPT permittivity and Born charges with their ground state (40 atoms, 30 k-points, further k-points of its own for the field's response, spin-polarised): 2.8 min on 16 vCPUs (Intel Xeon).", "phono3py and FourPhonon, phonon Boltzmann transport with three-phonon scattering and randomly sampled four-phonon processes, after a fit of force constants to given forces (40 atoms, 126 three-phonon q-points): 19 min on 16 vCPUs (Intel Xeon).", "Together these used 57 vCPU-hours and 5 s of an H100."]}}